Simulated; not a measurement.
{"title": "PH₂* → PH* + H*, at two neighbouring top atoms (Si–PH₂ and bare Si) on otherwise H-covered 4H-SiC(0001)", "sort": "decomposition of an adsorbed fragment", "process": "epitaxy on 4H-SiC from the vapour, or its doping, pretreatment or contamination", "equation": "PH₂* → PH* + H*", "surface": "H-covered 4H-SiC(0001): the face that ends in Si. Each dangling bond bears H, except at the reacting site. The site is two neighbouring top atoms (Si and Si), of which the first bears PH₂ and the second nothing. What it costs to uncover a site isn't counted. In the equation, * marks a group on the surface.", "series": [{"series": "decomposition of an adsorbed fragment, as the reaction changes (crystal: 4H-SiC; face: (0001); cover of the other sites: H; site: two neighbouring top atoms; other atom's group: nothing)", "what_changes": "the reaction", "here": "PH₂* → PH* + H*, at two neighbouring top atoms (Si–PH₂ and bare Si)"}, {"series": "decomposition of an adsorbed fragment, as the face changes (reaction: PH₂* → PH* + H*; crystal: 4H-SiC; cover of the other sites: H; other atom's group: nothing)", "what_changes": "the face", "here": "(0001), at two neighbouring top atoms (Si–PH₂ and bare Si)"}], "method": {"slab": "The slab has 8 atomic layers, and was built at the bulk's r²SCAN+rVV10 lattice constants. Its lowest two layers are held, as is the underside's ending of H. The top's reconstruction and cover were chosen, and weren't tested against others. For this record DFT relaxed all but the 36 held atoms of the slab's 121 (Si₄₈PC₄₈H₂₄), in a periodic cell of 10.65 by 10.65 Å at 120° (0.98 nm²) that is 25 Å high.", "dft": "Plane-wave PAW DFT in our DFT code, with a cutoff of 510 eV (around which the plane waves fade out), a 2×2 mesh of k-points shifted from Γ by 0.5 and 0.5 of a step, Gaussian smearing of 0.02 eV and a dipole correction. Structures were converged on r²SCAN+rVV10's own forces, to 0.03 eV/Å unless a doubt says otherwise, by our optimiser, in which a learned potential only chooses the next point. Each energy is then a single point with a search for lower electronic states, magnetic ones included. The values in HSE06-D3(BJ), rev-vdW-DF2, RPBE and ωB97M-V are such single points on r²SCAN+rVV10's structures, and not those methods' own minima or saddles. RPBE has no dispersion term, so can put a state that dispersion binds, as it does a large adsorbed molecule, far too high.", "search": "Paths were searched with the potential PET-MAD (PET-MAD-S 1.6, learned from r²SCAN without spin), with D3(BJ) added. From 1 choice of reacting atoms it relaxed 95 poses with the bonds half made, tried to climb from 1 of them to saddles, and drove the bonds from 10 other starts, and found 11 paths, repeats included. One of the lowest paths was then tried in DFT. Each saddle has a negative curvature in DFT, and was followed down on both sides. A lower path, or another reaction altogether, may exist.", "clusters": "A value “on a cluster” is the slab's in ωB97M-V, plus the named method's less ωB97M-V's on C3H12PSi2, which is cut from each structure around the reacting atoms, with H on its 10 cut bonds. A gas is its own cluster. Those runs are our DFT code's, all-electron and scalar-relativistic, with the functionals in x2c-TZVPPall with added diffuse functions, and with no counterpoise correction. CCSD(T) is on restricted Hartree–Fock orbitals, with a frozen core and frozen natural orbitals, in x2c-TZVPPall, and MP2 adds the step to x2c-QZVPPall with diffuse functions, without extrapolating. Whatever the cluster leaves out, such as most of a molecule's binding by dispersion, stays the hybrid's. As a test of the cut, the change from r²SCAN+rVV10 to ωB97M-V in the barrier differs by 0.02 eV between cluster and slab, or 5% of that value.", "zero_point_terms": "They are harmonic, from the vibrations of 11 atoms at and around the reacting bonds, with all the others held. Each is for r²SCAN+rVV10's own states, and needn't suit a method whose value is between others.", "warnings": "The optimiser's points go through the program's interface for dynamics, which can warn of a trajectory's energy whenever the search jumps to an unrelated structure. A real change of electronic state at a given structure shows against its single point, and is then listed as a doubt."}, "known_errors": ["This sort of step missed our check against measurements. Against a barrier that we estimated from the measured lifetime of SiH₃ on Si(001) and an assumed prefactor, with zero-point terms added and the lowest of our mechanisms, r²SCAN+rVV10 was 0.34 eV too low (36% of its size). On the same structures the error was 0.34 eV (37%) in HSE06-D3(BJ), 0.53 eV (56%) in rev-vdW-DF2, 0.40 eV (43%) in RPBE.", "In 94 random steps of this kind, a second search with two to four times the tries found a path more than 0.1 eV lower, or one with no barrier, in 6, where barriers averaged 1.0 eV. Six slower ones hadn't ended, and neither search can find a mechanism that wasn't among its routes.", "On our structures, mostly of non-metals, VASP's single points repeated 133 of r²SCAN+rVV10's barriers to 0.008 eV on average (1% of their mean size), and 159 reaction energies to 0.012 eV (1%). A finer k-mesh moved such values by under 0.01 eV on average (under 1%), and by 0.17 eV at most.", "Energies are electronic ones, extrapolated to no smearing, with no zero-point, thermal or entropy terms and no spin–orbit coupling. They hold for this slab and coverage, and the slab's size wasn't varied for this case."], "reacting_bonds": {"site_and_mechanism": "the group's H moves to a surface Si atom that is two bonds from its site", "bonds_to_form": ["H121–Si1"], "bonds_to_break": ["P119–H121"]}, "outcome": "One saddle was found on the path.", "values": [{"quantity": "barrier", "definition": "The energy of the saddle less that of the surface before the step.", "eV": {"r²SCAN+rVV10": 0.38, "CCSD(T) on a cluster": 0.53, "HSE06-D3(BJ)": 0.39, "rev-vdW-DF2": 0.32, "RPBE": 0.35, "ωB97M-V": 0.52}, "agreement": "The slab's 4 methods with dispersion span 0.20 eV, or 53% of r²SCAN+rVV10's value.", "zero_point_term_to_add_eV": {"r²SCAN+rVV10": -0.1}}, {"quantity": "reverse barrier", "definition": "The energy of the saddle less that of the path's end.", "eV": {"r²SCAN+rVV10": 0.7, "CCSD(T) on a cluster": 0.94, "HSE06-D3(BJ)": 0.74, "rev-vdW-DF2": 0.6, "RPBE": 0.6, "ωB97M-V": 0.95}, "agreement": "The slab's 4 methods with dispersion span 0.35 eV, or 50% of r²SCAN+rVV10's value.", "zero_point_term_to_add_eV": {"r²SCAN+rVV10": -0.08}}, {"quantity": "reaction energy", "definition": "The energy of the path's end less that of the surface before the step. It's negative where the step releases energy. The product is the minimum in which this path ends, and may not be the lowest.", "eV": {"r²SCAN+rVV10": -0.32, "CCSD(T) on a cluster": -0.41, "HSE06-D3(BJ)": -0.35, "rev-vdW-DF2": -0.28, "RPBE": -0.25, "ωB97M-V": -0.43}, "agreement": "The slab's 4 methods with dispersion agree on the sign, and span 0.15 eV, or 47% of r²SCAN+rVV10's value. RPBE, without dispersion, has the same sign as r²SCAN+rVV10.", "zero_point_term_to_add_eV": {"r²SCAN+rVV10": -0.02}}], "rate_constants": {"about": "log₁₀ of rates in s⁻¹ over one saddle at one site, by harmonic transition-state theory. Each takes its method's energies, and r²SCAN+rVV10's quantum vibrations of the atoms that the zero-point terms cover, with those under 50 cm⁻¹ raised to that. The spread is that of the methods with dispersion. It isn't the whole error, since tunnelling, other paths, anharmonic motion and the other atoms' entropy are left out. None is given where a barrier is too low for the theory, or from a molecule that the method binds by under 3kT. They haven't been checked against measurements, and aren't rates of growth or etching.", "tables": [{"of": "From the surface before the step over the saddle.", "rates": [{"celsius": 1100, "log10_per_second": {"r²SCAN+rVV10": 11.6, "CCSD(T) on a cluster": 11.0, "HSE06-D3(BJ)": 11.6, "rev-vdW-DF2": 11.8, "RPBE": 11.7, "ωB97M-V": 11.1}, "spread_in_decades": 0.8}, {"celsius": 1350, "log10_per_second": {"r²SCAN+rVV10": 11.8, "CCSD(T) on a cluster": 11.3, "HSE06-D3(BJ)": 11.7, "rev-vdW-DF2": 12.0, "RPBE": 11.9, "ωB97M-V": 11.4}, "spread_in_decades": 0.7}, {"celsius": 1600, "log10_per_second": {"r²SCAN+rVV10": 11.9, "CCSD(T) on a cluster": 11.5, "HSE06-D3(BJ)": 11.9, "rev-vdW-DF2": 12.1, "RPBE": 12.0, "ωB97M-V": 11.6}, "spread_in_decades": 0.6}]}, {"of": "Backwards from the path's end over the saddle.", "rates": [{"celsius": 1100, "log10_per_second": {"r²SCAN+rVV10": 10.3, "CCSD(T) on a cluster": 9.4, "HSE06-D3(BJ)": 10.1, "rev-vdW-DF2": 10.6, "RPBE": 10.6, "ωB97M-V": 9.4}, "spread_in_decades": 1.2}, {"celsius": 1350, "log10_per_second": {"r²SCAN+rVV10": 10.6, "CCSD(T) on a cluster": 9.9, "HSE06-D3(BJ)": 10.5, "rev-vdW-DF2": 11.0, "RPBE": 10.9, "ωB97M-V": 9.9}, "spread_in_decades": 1.1}, {"celsius": 1600, "log10_per_second": {"r²SCAN+rVV10": 10.9, "CCSD(T) on a cluster": 10.3, "HSE06-D3(BJ)": 10.8, "rev-vdW-DF2": 11.2, "RPBE": 11.2, "ωB97M-V": 10.3}, "spread_in_decades": 0.9}]}]}, "states": {"about": "All of these are r²SCAN+rVV10's, unless a key names another method. An atom's number is its place in the cell, and a bonded neighbour is any atom within about 1.3 times the sum of the covalent radii, which at a saddle can be a mere contact. Energies count from the surface before the step, with any arriving gas far away. An imaginary wavenumber is from DFT's curvature along a direction that the optimiser's model gave, so its size is a lower limit. Stiff vibrations are the harmonic ones above 1300 cm⁻¹, of the atoms around the reacting bonds alone. Atoms' moments are Hirshfeld's. A slab's gap and edges are those of the whole thin slab at its k-points, surface states and underside included, so they aren't the material's own. Those points omit Γ, so they can overstate even the slab's gap, and serve only to compare states. The dipole is the whole cell's, and is positive where its positive end is on top.", "in_order": [{"state": "the surface before the step", "is": "a minimum", "energy_eV": 0.0, "lengths_Å": {"H121–Si1": 2.96, "P119–H121": 1.43}, "stiff_vibrations_per_cm": [2333, 2406], "bonded_neighbours_Å": {"Si1": "C23 1.88, C15 1.88, C13 1.88", "P119": "H120 1.42, H121 1.43, Si5 2.28", "H121": "P119 1.43"}, "bader_charges_e": {"Si1": 2.17, "P119": 0.43, "H121": -0.49}, "moments_muB": {"cell": 1.0, "Si1": 0.56}, "gap_eV": {"r²SCAN+rVV10": 1.74, "HSE06-D3(BJ)": 2.15}, "band_edges_from_the_vacuum_eV": {"r²SCAN+rVV10": {"highest_filled": -5.32, "lowest_empty": -3.58}, "HSE06-D3(BJ)": {"highest_filled": -5.56, "lowest_empty": -3.41}}, "dipole_e_Å": -1.01}, {"state": "the path's start", "is": "a minimum", "energy_eV": 0.0, "lengths_Å": {"H121–Si1": 2.97, "P119–H121": 1.43}}, {"state": "the saddle", "is": "a saddle", "energy_eV": 0.38, "lengths_Å": {"H121–Si1": 1.8, "P119–H121": 1.75}, "angles_deg": {"P119–H121–Si1": 139}, "imaginary_wavenumber_per_cm": 1118, "stiff_vibrations_per_cm": [2391], "bonded_neighbours_Å": {"Si1": "H121 1.80, C15 1.87, C13 1.88, C23 1.90", "P119": "H120 1.42, H121 1.75, Si5 2.28", "H121": "P119 1.75, Si1 1.80"}, "bader_charges_e": {"Si1": 2.4, "P119": -0.01, "H121": -0.29}, "moments_muB": {"cell": 1.0, "P119": 0.38, "Si1": 0.3}, "gap_eV": {"r²SCAN+rVV10": 1.26, "HSE06-D3(BJ)": 1.71}, "dipole_e_Å": -1.03}, {"state": "the path's end", "is": "a minimum", "energy_eV": -0.32, "lengths_Å": {"H121–Si1": 1.49, "P119–H121": 3.21}, "stiff_vibrations_per_cm": [2162, 2381], "bonded_neighbours_Å": {"Si1": "H121 1.49, C23 1.88, C13 1.88, C15 1.88", "P119": "H120 1.42, Si5 2.27", "H121": "Si1 1.49"}, "bader_charges_e": {"Si1": 2.86, "P119": -0.05, "H121": -0.69}, "moments_muB": {"cell": 1.0, "P119": 0.78}, "gap_eV": {"r²SCAN+rVV10": 1.86, "HSE06-D3(BJ)": 2.53}, "dipole_e_Å": -1.02}]}, "structures": {"about": "Positions in Å of the reacting groups and the atoms that hold them, with the vacuum along +z. The slab is periodic in its plane, so two bonded atoms may be printed a cell apart. The minima and saddles are r²SCAN+rVV10's.", "the path's start": "Si1 1.77 -0.01 15.22; Si5 1.78 3.08 15.28; C13 3.56 0.00 14.63; C15 0.88 1.55 14.64; C23 0.88 -1.55 14.62; P119 1.90 3.12 17.56; H120 0.50 3.14 17.73; H121 1.97 1.70 17.64", "the saddle": "Si1 1.77 0.05 15.25; Si5 1.78 3.04 15.27; C13 3.55 0.01 14.64; C15 0.87 1.54 14.58; C23 0.89 -1.52 14.66; P119 1.99 2.51 17.47; H120 0.58 2.51 17.68; H121 1.89 0.89 16.84", "the path's end": "Si1 1.77 0.00 15.25; Si5 1.78 3.07 15.28; C13 3.55 0.00 14.63; C15 0.89 1.54 14.64; C23 0.89 -1.54 14.62; P119 1.94 3.08 17.54; H120 0.53 2.92 17.70; H121 1.78 -0.02 16.74"}, "run_times": ["relaxations with the learned potential PET-MAD and D3(BJ) (121 atoms): 40 s on 8 vCPUs (AMD EPYC).", "search for the step's paths with the learned potential PET-MAD and D3(BJ) (121 atoms): 586 s on 16 vCPUs (AMD EPYC).", "r²SCAN+rVV10 relaxation in our DFT code, with the learned potential PET-MAD choosing the steps (121 atoms): 225 s on 16 vCPUs (Intel Xeon).", "r²SCAN+rVV10 single point in our DFT code, with a search for lower electronic states, 4 runs (121 atoms): 81 to 375 s each on 16 vCPUs (AMD EPYC, Intel Xeon).", "r²SCAN+rVV10 search for saddles and their ends in our DFT code, with the learned potential PET-MAD choosing the steps (121 atoms): 570 s on 16 vCPUs (AMD EPYC).", "rev-vdW-DF2 single point in our DFT code, with a search for lower electronic states (121 atoms): 92 s on 16 vCPUs (AMD EPYC).", "RPBE single point in our DFT code, with a search for lower electronic states (121 atoms): 70 s on 16 vCPUs (AMD EPYC).", "HSE06-D3(BJ) single point in our DFT code, with a search for lower electronic states (121 atoms): 27 s on one H100.", "ωB97M-V single point in our DFT code, with a search for lower electronic states (121 atoms): 51 s on one H100.", "rev-vdW-DF2 single points on 2 structures in our DFT code, with a search for lower electronic states (121 atoms): 234 s on 16 vCPUs (Intel Xeon).", "RPBE single points on 2 structures in our DFT code, with a search for lower electronic states (121 atoms): 117 s on 16 vCPUs (AMD EPYC).", "HSE06-D3(BJ) single points on 2 structures in our DFT code, with a search for lower electronic states (121 atoms): 37 s on one H100.", "ωB97M-V single points on 2 structures in our DFT code, with a search for lower electronic states (121 atoms): 5,148 s on 16 vCPUs (Intel Xeon).", "r²SCAN+rVV10 force constants by finite differences in our DFT code, 3 runs (121 atoms): 1,103 to 1,846 s each on 16 vCPUs (AMD EPYC).", "single points of a molecule or a capped cluster in HSE06-D3(BJ), ωB97M-V, r²SCAN+rVV10, in a triple-zeta basis, in our DFT code, 3 runs (18 atoms): 18 to 43 s each on 8 vCPUs (AMD EPYC, Intel Xeon).", "CCSD(T) of a molecule or a capped cluster in a triple-zeta basis, with MP2 in a quadruple-zeta one, in our DFT code, 3 runs (18 atoms): 136 to 1,027 s each on 16 vCPUs (AMD EPYC, Intel Xeon)."]}